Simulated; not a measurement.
{"formula": "Zr2MnRu5Si2", "space_group": "P4/mbm", "property": "magnetocrystalline anisotropy and orbital moments", "method": {"name": "r²SCAN with spin–orbit coupling, in the projected form, by second variation, summed by tetrahedra, without the spins' canting", "program": "dft", "known_error": "On 20 ferromagnetic metals in our tests, given their measured structures and orders, it had the measured easy direction for 16 and the anisotropy constant within a factor of two for 10, but another order can reverse its sign. r²SCAN has no unique form for spins that can tilt. On 60 random magnets with small cells, in the DFT code but with smearing, older PAW data and coarser k-meshes, the spin–orbit part in its multicollinear form, which we trust less, differed from the projected form's by a median of 21%, and had the other sign for 6."}, "notes": ["The anisotropy is for 0 K, and includes the dipolar energy. We haven't tested the orbital moments against measurements.", "The remaining notes are on the crystal's structure and ground state.", "r²SCAN can give a metal moments that are too large, or that the real one lacks, and can choose the wrong order."], "structure": {"cell": {"a": 9.676, "c": 3.222}, "sites": [["Zr", "4g", 0.1736, 0.6736, 0], ["Mn", "2a", 0, 0, 0], ["Ru", "2c", 0, 0.5, 0.5], ["Ru", "8j", 0.0696, 0.208, 0.5], ["Si", "4g", 0.3724, 0.8724, 0]], "relaxed_in": "r²SCAN", "starting_structure": "a calculated one from the Alexandria database"}, "values": {"anisotropy_constant_MJ_per_m3": 0.17, "anisotropy_energy_meV_per_magnetic_atom": 0.16, "easy_axis": "c", "direction_is_clear_of_the_k_point_error": true, "orbital_moments_μB": {"spins along c": {"Mn": 0.022}, "spins along a": {"Mn": 0.017}}}, "ground_state": {"method": "r²SCAN", "program": "dft", "energy_above_hull_meV_per_atom": 52, "magnetic_order": "antiferromagnetic"}, "notes_on_the_results": {"notes": ["In the calculated order, spins are parallel out to 6.44 Å, and opposed in all of the Mn–Mn pairs at 6.84 Å and in all at 7.56 Å. The real crystal's pattern can be another.", "Spin–orbit coupling is added to the collinear state by second variation. In r²SCAN the spin moments within atomic spheres are Mn ±3.76 μB.", "The easy axis is c. Spins at right angles to it, along a, cost 0.157 meV per magnetic atom more, so K = 0.167 MJ/m³, to within about 0.068 from the k-points and how they are summed.", "In meV per magnetic atom, the energy along a less that along c is made of +0.094 from spin–orbit coupling in second variation with smearing, −0.010 from removing the smearing and +0.073 from the dipolar fields between the atoms (without a sample's shape). Half the change in each element's spin–orbit energy is Zr −0.005, Mn −0.109, Ru +0.229, Si −0.004. That splits what two elements cause together equally between them, and would add up to the first part if second order were exact.", "Orbital moments are means over a site's atoms, projected on orthogonalised (Löwdin) atomic orbitals, in second variation, and positive where parallel to the atom's spin.", "The dipolar part is summed over the spin density of the run without spin–orbit coupling. It leaves out each atom's field on itself, taking an atom to be all the points that lie nearest to it. With touching spheres as the atoms, it would be +0.072 meV per magnetic atom, in place of +0.073.", "In its projected form, r²SCAN sees the spin density only along the direction that is being tested, so a tilt of the spins away from that direction has no exchange field. Symmetry lets the spins cant when they lie along some of these directions. The projected form leaves out the energy of that canting, which can exceed the whole anisotropy, and reverse its sign.", "The finest k-mesh has 1,296 points. The directions' energies are summed on it by tetrahedra, which have no smearing but converge more slowly with the k-mesh. The density, the spin and orbital moments and the elements' shares have a Gaussian smearing of 0.1 eV. The PAW data and the cutoff, of 528 eV, are the defaults of the DFT code."]}, "run_times": {"this_property": ["r²SCAN single point (20 atoms, 162 k-points, spin-polarised): 38 s on 8 vCPUs (Intel Xeon).", "NumPy and SciPy, dipolar sum over the spin density: 16 s on 8 vCPUs (Intel Xeon).", "r²SCAN single point with force-theorem magnetic anisotropy, continued from the converged state (20 atoms, 162 k-points, 1,296-point k-mesh for the non-self-consistent bands, spin-polarised): 8.2 min on 8 vCPUs (Intel Xeon).", "Together these used 73 vCPU-minutes."]}}